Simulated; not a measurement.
{"fragment": "SiH3F", "formula": "SiH3F", "face": "HfSi(210)", "about": "Part of a network of reactions for the thermal atomic layer deposition of HfSi on itself. The slab was cut from the crystal at rev-vdW-DF2's lattice (a = 6.878, b = 3.778, c = 5.234 Å), and is 6.0 Å thick, with its lowest 42% of atoms held and Si outermost. In rev-vdW-DF2 it had the lowest surface energy of 39 endings of 9 low-index faces that aren't polar, each in its smallest cell, at chemical potentials midway between those of the film's equilibria with its two neighbouring solids. In rev-vdW-DF2's tests of this slab with Cl, CO and an adatom, a finer k-mesh than the energies' moved an energy of adsorption by up to 0.004 eV (0.2%), a wider cell (where the site was the same) by 0.009 eV (0.5%), and more held layers by 0.07 eV (4.1%), where the percentages are of those energies' mean size.", "method": "Plane-wave PAW DFT. rev-vdW-DF2 made the structures and vibrations, from starts that learned potentials proposed, and r²SCAN+rVV10, optB88-vdW and RPBE are single points on those structures. optB88-vdW is close kin to rev-vdW-DF2, so their agreement shows little, and RPBE has no dispersion, so it binds large fragments too weakly. A star marks what is adsorbed. Each fragment is alone in its cell on a clean face, where a film that grows is crowded and rough. Energies are electronic, with no zero-point energy unless they say so. The slab is Hf24Si24, with its lowest 20 atoms held, in a cell of 1.07 nm² by 22.5 Å, with a dipole correction. Its k-mesh is 2×2 shifted for structures and 3×3 for energies, which are extrapolated from a Gaussian smearing of 0.2 eV. Each energy had a search for lower electronic states. rev-vdW-DF2's also tested for a magnet, and the other methods have spin only where it found one. Free molecules and solids were relaxed in rev-vdW-DF2 too, in cells and meshes of their own, and each method has one cutoff for them and the slab. Atoms count as bonded within 1.22 times the sum of their covalent radii plus 0.1 Å, and hollows of different stacking aren't told apart. Wavenumbers are with the slab held still, so by the reduced mass the stretch of a bond to one of its atoms is too low, by up to about half where that atom is much the lighter.", "search": "The learned potential PET-MAD relaxed 40 starts, which were made by bringing the free molecule down onto the face, and as that could put its centre on the slab, 24 more that were docked. It then tried 16 changes to the lowest. Another learned potential relaxed 96 more starts. DFT relaxed 5 of the proposed structures.", "known_errors": ["Against 9 binding energies of H, O and small molecules on Ru, Rh and Ir, derived from measurements, the mean absolute error was 0.33 eV (29% of the mean size) in rev-vdW-DF2, 0.49 (43%) in r²SCAN+rVV10, 0.33 (29%) in optB88-vdW and 0.29 (25%) in RPBE. In rev-vdW-DF2, all of them were too strong. RPBE's error is mostly that of NH₃ and two alkanes, which it binds too weakly or not at all. In rev-vdW-DF2, 7 differences between them of over 0.2 eV (0.61 on average) were 25% off, and 100% had the right sign. So rev-vdW-DF2 missed our pass mark (0.2 eV and 25%, with differences under 50% off and 85% right in sign). Trends between faces are barely tested. No measured case had a halogen, a precursor or a large ligand, or was on Mo or a compound.", "A random 75 early fragments were searched again, about three times as hard and from another seed. In rev-vdW-DF2 that found a state over 0.1 eV lower (3% of a mean formation energy) in 6 of them, by at most 0.8 eV. The larger ones among them had had about 50 to 65 starts on PET-MAD, where later ones have 112."], "adsorption_energy_eV": {"reaction": "SiH3F(g) → SiH3F*", "rev-vdW-DF2": -1.41, "r²SCAN+rVV10": -1.54, "optB88-vdW": -1.34, "RPBE": -0.77, "range": "0.77 eV, 61% of their mean size (0.20 eV without RPBE)", "signs": "agree"}, "formation_energy_eV": {"reaction": "HF(g) + SiH4(g) → SiH3F* + H2(g)", "rev-vdW-DF2": -2.51, "r²SCAN+rVV10": -2.7, "optB88-vdW": -2.5, "RPBE": -1.75, "range": "0.95 eV, 40% of their mean size (0.20 eV without RPBE)", "signs": "agree"}, "desorption": {"about": "Whole, by detailed balance with an ideal gas, assuming that every collision sticks with no barrier, on 15 sites a nm². It may react sooner. The adsorbate's atoms vibrate harmonically on a rigid slab, with imaginary modes and those under 50 cm⁻¹ raised to that, which understates the entropy of what is loosely bound.", "°C": [200, 300, 400], "rev-vdW-DF2_zero_point_change_on_adsorbing_eV": 0.03, "free_energy_of_adsorption_at_10_Pa_eV": {"rev-vdW-DF2": [-0.16, 0.09, 0.34], "r²SCAN+rVV10": [-0.3, -0.04, 0.21], "optB88-vdW": [-0.1, 0.16, 0.41], "RPBE": [0.48, 0.73, 0.98]}, "log10_rate_constant_per_s": {"rev-vdW-DF2": [2.3, 4.8, 6.5], "r²SCAN+rVV10": [0.9, 3.6, 5.5], "optB88-vdW": [3.0, 5.4, 7.0], "RPBE": [9.1, 10.4, 11.3], "range": [8.2, 6.8, 5.8], "range_without_RPBE": [2.1, 1.8, 1.5]}}, "in_rev-vdW-DF2": {"bonded": "Si to 2 Hf and 1 Si; H to 1 Hf (×2)", "bonds_to_the_slab_Å": {"Si2–Hf(s)": [2.8, 2.8], "Si2–Si(s)": [2.87], "H4–Hf(s)": [1.97], "H5–Hf(s)": [1.99]}, "own_bonds_Å": {"F1–Si2": 1.63, "Si2–H3": 1.49, "Si2–H4": 1.63, "Si2–H5": 1.64}, "bader_charge_e": -0.65, "bader_charges_e": {"F1": -0.87, "Si2": 2.15, "H3": -0.65, "H4": -0.64, "H5": -0.64}, "work_function_eV": {"clean": 4.4, "with_it": 4.82}, "d_band_centre_of_the_bonded_atoms_when_clean_eV": 1.42, "largest_move_of_a_slab_atom_Å": 0.11, "wavenumbers_cm-1": "73 103 156 242 270 532 648 769 774 783 1270 1310 1447 1524 2148", "poses_and_their_eV_above_it_on_the_structures_mesh": [["Si to 2 Hf and 1 Si; H to 1 Hf (×2)", 0.0], ["Si to 2 Hf and 1 Si; H to 1 Hf (×2)", 0.02], ["Si to 2 Hf; H to 1 Hf (×2)", 0.11], ["F to 1 Hf; Si to 2 Hf; H to 1 Hf", 0.2]], "structure_Å": "F1 0.00 0.00 2.50; Si2 0.45 1.34 1.68; H3 1.00 2.27 2.70; H4 1.87 0.69 1.18; H5 -1.07 1.95 1.59; Hf(s) 1.68 0.80 -0.78; Hf(s) -1.26 2.15 -0.38; Si(s) 1.01 3.56 -0.05"}, "run_times": ["a search for a fragment's poses with the learned potential PET-MAD (53 atoms): 252 s on 16 vCPUs (Intel Xeon).", "relaxations with a learned potential, and not DFT (53 atoms): 12 s on one shared H100.", "rev-vdW-DF2 relaxation of a slab, 6 runs (48 to 53 atoms): 45 to 161 s each on 16 vCPUs (AMD EPYC, Intel Xeon).", "rev-vdW-DF2 single point on a slab, with a search for lower electronic states, 3 runs (48 to 53 atoms): 25 to 248 s each on 16 vCPUs (Intel Xeon).", "r²SCAN+rVV10 single point on a slab, with a search for lower electronic states, 2 runs (48 to 53 atoms): 90 to 128 s each on 16 vCPUs (AMD EPYC).", "optB88-vdW single point on a slab, with a search for lower electronic states, 2 runs (48 to 53 atoms): 50 to 153 s each on 16 vCPUs (AMD EPYC, Intel Xeon).", "RPBE single point on a slab, with a search for lower electronic states, 2 runs (48 to 53 atoms): 24 to 29 s each on 16 vCPUs (AMD EPYC).", "rev-vdW-DF2 force constants of an adsorbate by finite differences in the DFT code (53 atoms): 267 s on 16 vCPUs (AMD EPYC)."]}